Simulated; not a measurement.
{"formula": "LiFeV(PO4)2F2", "space_group": "P1", "property": "refractive index and optical absorption", "method": {"name": "r²SCAN+U by independent particles, moved to HSE06's gap, without excitons, local fields, phonons or spin–orbit coupling", "program": "dft", "known_error": "We have no test on magnets, and in our tests on 54 other crystals with direct gaps over 1.2 eV, it missed the refractive index measured below the gap by 3% on average."}, "notes": ["In a magnet one shift for all transitions is crude, and those within an ion's own shell, which colour many such crystals, are missing.", "The onsets share the error of HSE06's gap. In our tests on 44 magnetic insulators of 3d metals, HSE06 missed the measured gap, mostly an edge of absorption, by 0.7 eV on average, and was usually too wide.", "The remaining notes are on the crystal's structure and ground state.", "In our tests on oxides, the gap in r²SCAN with a U missed measured ones by 0.5 eV on average, and was about as often too wide as too narrow.", "r²SCAN+U can choose the wrong magnetic order, or give one to a crystal that really has none."], "caution": "Some of these results are doubtful; see the notes after them.", "structure": {"cell": {"a": 5.074, "b": 5.281, "c": 7.264, "alpha": 109.86, "beta": 105.86, "gamma": 97.04}, "sites": [["Li", "1a", 0, 0, 0], ["Fe", "1a", 0.5783, 0.9355, 0.3328], ["V", "1a", 0.0698, 0.4336, 0.8225], ["P", "1a", 0.5047, 0.5578, 0.5857], ["P", "1a", 0.6329, 0.3156, 0.0688], ["O", "1a", 0.3115, 0.2289, 0.9531], ["O", "1a", 0.3356, 0.5642, 0.7392], ["O", "1a", 0.4265, 0.2652, 0.4234], ["O", "1a", 0.4284, 0.77, 0.4973], ["O", "1a", 0.7248, 0.1032, 0.1576], ["O", "1a", 0.7245, 0.6123, 0.2253], ["O", "1a", 0.7936, 0.2883, 0.9092], ["O", "1a", 0.8181, 0.6491, 0.7278], ["F", "1a", 0.2067, 0.7573, 0.0845], ["F", "1a", 0.934, 0.121, 0.5693]], "relaxed_in": "r²SCAN+U (U = 2.5 eV on Fe and 1 eV on V)", "starting_structure": "a calculated one from the Materials Project"}, "values": {"refractive_index_at_long_wavelengths": 1.83, "electronic_permittivity": 3.34, "refractive_index_at_589_nm": 1.89, "refractive_index_at_589_nm_by_polarisation": {"at 54° from c": 1.74, "at 26° from b": 1.84, "at 38° from a": 2.08}, "birefringence_at_long_wavelengths": 0.273, "birefringence_at_589_nm": 0.344, "abbe_number": 16, "onset_of_direct_absorption_at_1_per_μm_eV": 3.19, "onset_above_band_gap_eV": 0.1, "onset_of_direct_absorption_at_10_per_μm_eV": 3.9, "direct_absorption_at_589_nm_per_μm": 0, "efficiency_of_an_ideal_solar_cell_0.5_μm_thick_by_direct_absorption_percent": 1.9}, "ground_state": {"method": "r²SCAN+U", "program": "dft", "energy_above_hull_meV_per_atom": 3, "magnetic_order": "antiferromagnetic"}, "notes_on_the_results": {"notes": ["Every transition is moved up by 1.55 eV, which makes the least direct gap 3.12 eV, as in HSE06. The band gap in HSE06 is 3.09 eV, and without phonons nothing is absorbed between the two.", "The transition across r²SCAN+U's least direct gap is forbidden or nearly so: its Kane energy 2|p|²/m is under 0.01 eV. No transition at that point up to 3.0 eV higher has a mean Kane energy of 1 eV.", "Some polarisation reaches 1 per μm at 3.17 eV, but from 3.33 to 3.56 eV none does, and only at 3.74 eV do they all. The first polarisation lies at 35° from a and the last at 53° from a, 86° apart. In between, the strongest absorption falls back to 0.39 per μm, at 3.53 eV.", "Up to 10 eV, the mean ε₂, smoothed by 0.1 eV, has 5 peaks, of which the lowest in energy and the most prominent are 2.3 at 4.1 eV, 2.9 at 5.0 eV, 2.0 at 6.3 eV and 2.0 at 7.2 eV.", "Sunlight (AM1.5G) offers 1.4 mA/cm² above the band gap of 3.09 eV, of which a film 500 nm thick on a mirror, with no reflection at its front, absorbs 0.7. With only the radiative loss of a perfect absorber with that gap, a film's efficiency would be 1.9%.", "A weaker band lies below the main absorption, and the onset at 1 per μm may be either's."]}, "run_times": {"this_property": ["HSE06 single point with band energies (30 atoms, 24 k-points, bands at 5 k-points, spin-polarised): 2.8 min on 16 vCPUs (Intel Xeon).", "r²SCAN+U single point with independent-particle optics (30 atoms, 135 k-points, 203 bands, k·p interpolation between the k-points, spin-polarised): 4.7 min on 16 vCPUs (Intel Xeon).", "r²SCAN+U single point with independent-particle optics (30 atoms, 135 k-points, 1 k-point for the optics, 61 empty bands, spin-polarised): 3.1 min on 16 vCPUs (Intel Xeon).", "Together these used 2.8 vCPU-hours."]}}